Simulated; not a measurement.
{"formula": "Ba4CaS5", "space_group": "R-3m", "property": "spin–orbit splittings at the band edges", "method": {"name": "r²SCAN with spin–orbit coupling", "program": "dft", "known_error": "In our tests on 11 semiconductors with no atom heavier than tellurium, r²SCAN's split-off energies were typically 5% under the measured ones (in Carrier and Wei, arXiv:cond-mat/0403409), while its gaps are usually too narrow, and its spin splittings have had only one test against measurement (Sakano et al., arXiv:1205.3005)."}, "notes": ["The bands, and so the gap, were made self-consistent with spin–orbit coupling, with no atom moved.", "The crystal has an inversion, which with time reversal keeps every level twofold, so no band's spins are split.", "Coordinates of k are in the reciprocal axes of the conventional cell.", "The remaining notes are on the crystal's structure and ground state.", "The gap in r²SCAN+rVV10 is typically 20 to 30% too narrow, by our tests."], "values": {"r²SCAN_gap_without_the_coupling_eV": 2.46, "r²SCAN_gap_with_the_coupling_eV": 2.44, "valence_top_at": "Γ", "conduction_bottom_at": "zone-boundary point k = (0, 0.5, 1)", "valence_split_off_energy_eV": 0.12, "valence_spin_splitting_meV": 0, "valence_spin_splitting_coefficient_α_eV_Å": 0, "conduction_spin_splitting_meV": 0, "conduction_spin_splitting_coefficient_α_eV_Å": 0}, "structure": {"cell": {"a": 4.413, "c": 54.338}, "sites": [["Ba", "6c", 0, 0, 0.2014], ["Ba", "6c", 0, 0, 0.3959], ["Ca", "3a", 0, 0, 0], ["S", "3b", 0, 0, 0.5], ["S", "6c", 0, 0, 0.0973], ["S", "6c", 0, 0, 0.3054]], "relaxed_in": "r²SCAN+rVV10", "starting_structure": "a calculated one from the Alexandria database"}, "ground_state": {"method": "r²SCAN+rVV10", "program": "dft", "energy_above_hull_meV_per_atom": 33, "magnetic_order": "none"}, "notes_on_the_results": {"notes": ["Without the coupling, the valence edge at Γ has three levels within 81 meV. With it, the second pair of levels there lies 64 meV lower than the first, and the third 169 meV lower. That fits one threefold level which the crystal field has split, with a split-off energy of 124 meV, though the levels' orbitals weren't examined.", "Without the coupling, the conduction edge isn't a threefold level that lies clear of the other bands, so it gets no split-off energy."]}, "run_times": {"this_property": ["r²SCAN single point, 2 runs (10 atoms): 6 s (25 k-points) and 11 s (169 k-points) on 4 vCPUs (AMD EPYC).", "r²SCAN single point with band energies, 2 runs (10 atoms, 25 k-points): 8 s (bands at 9 k-points) and 14 s (bands at 36 k-points) on 4 vCPUs (AMD EPYC).", "r²SCAN+SOC single point with band energies (10 atoms, 25 k-points, with a search for the band edges over many further k-points): 12 s on 16 vCPUs (AMD EPYC).", "Together these used 5.8 vCPU-minutes."]}}